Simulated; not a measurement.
{"formula": "C12H12F4O8Zn", "space_group": "P-1", "property": "electronic permittivity and Born charges", "method": {"name": "HSE06 perturbation theory, with the ions held, on the structure from r²SCAN+rVV10", "program": "dft", "known_error": "In our tests of HSE06 on 19 crystals without moments, the electronic permittivity was typically 2% from the measured one, and at worst 35% too low, but no tested crystal was molecular or hydrogen-bonded."}, "notes": ["The indices and the reflectance, at normal incidence, hold well below the gap and above the vibrations, and the polarisability is by Clausius and Mossotti's relation. A single permittivity is a mean over directions, and the single index and the reflectance follow from the mean electronic permittivity. The principal indices are listed lowest first, and the birefringence is their spread.", "Tensors have x along a and y in the plane of a and b, and a Born tensor is that of the atom at its site's listed position, with a row for each direction of the field. An element's sites are numbered in the structure's order.", "The structure's stability wasn't tested in HSE06.", "The remaining notes are on the crystal's structure and ground state.", "The gap in r²SCAN+rVV10 is typically 20 to 30% too narrow, by our tests."], "values": {"electronic_permittivity": 2.42, "refractive_index": 1.56, "principal_refractive_indices": [1.456, 1.558, 1.648], "birefringence": 0.191, "reflectance_below_the_gap": 0.047, "electronic_polarisability_Å3_per_formula_unit": 27.1, "electronic_permittivity_tensor": [[2.39, -0.08, -0.29], [-0.08, 2.43, 0], [-0.29, 0, 2.45]], "born_charges_e": [{"site": "Zn", "mean": 2.24, "tensor": [[2.11, -0.56, -0.19], [-0.45, 2.19, 0.14], [-0.3, 0.05, 2.42]]}, {"site": "H1", "mean": 0.07, "tensor": [[0.09, 0.04, -0.02], [0.01, 0.08, -0.05], [-0.05, 0.03, 0.03]]}, {"site": "H2", "mean": -0.01, "tensor": [[-0.02, 0.05, 0.08], [0.03, 0.09, -0.01], [0.07, -0.05, -0.09]]}, {"site": "H3", "mean": 0.74, "tensor": [[0.69, -0.14, -0.58], [-0.02, 0.33, 0.16], [-0.59, 0.39, 1.21]]}, {"site": "H4", "mean": 0.02, "tensor": [[0.07, 0.01, 0.06], [0.05, -0.04, -0.08], [0.04, -0.05, 0.03]]}, {"site": "H5", "mean": -0.01, "tensor": [[0.04, 0, -0.1], [0.06, 0.06, 0.11], [-0.09, 0, -0.12]]}, {"site": "H6", "mean": 0.68, "tensor": [[1.04, 0.42, -0.11], [0.71, 0.63, 0.04], [0.1, 0.15, 0.39]]}, {"site": "C1", "mean": 0.56, "tensor": [[0.4, 0, 0.14], [-0.17, 0.3, -0.27], [0.26, -0.16, 0.97]]}, {"site": "C2", "mean": 1.9, "tensor": [[1.65, 0.65, -0.97], [0.39, 2.27, 0.68], [-0.97, 0.78, 1.78]]}, {"site": "C3", "mean": 0.51, "tensor": [[0.14, -0.03, 0.02], [0.07, 1.1, -0.1], [-0.09, -0.15, 0.3]]}, {"site": "C4", "mean": -0.32, "tensor": [[-0.38, 0.02, 0.33], [0.1, -0.12, -0.12], [0.36, -0.1, -0.44]]}, {"site": "C5", "mean": 0.65, "tensor": [[0.73, -0.44, -0.08], [-0.86, 1.09, 0.31], [0.03, -0.16, 0.13]]}, {"site": "C6", "mean": 0.66, "tensor": [[0.14, -0.12, 0.04], [0.26, 0.89, -0.99], [-0.16, -0.46, 0.96]]}, {"site": "O1", "mean": -1.37, "tensor": [[-1.44, -0.6, 0.71], [-0.47, -1.31, 0.06], [0.6, -0.04, -1.37]]}, {"site": "O2", "mean": -1.2, "tensor": [[-0.99, 0.1, 0.15], [-0.04, -0.9, 0.2], [0.17, -0.05, -1.7]]}, {"site": "O3", "mean": -1.54, "tensor": [[-1.32, -0.1, 0.42], [-0.07, -1.95, -0.8], [0.5, -0.91, -1.36]]}, {"site": "O4", "mean": -1.15, "tensor": [[-1.07, -0.19, -0.08], [-0.42, -1.51, 0.07], [-0.2, 0.09, -0.87]]}, {"site": "F1", "mean": -0.67, "tensor": [[-0.59, 0.61, 0.02], [0.61, -1.17, 0.02], [0.06, 0, -0.26]]}, {"site": "F2", "mean": -0.65, "tensor": [[-0.2, 0, 0.07], [-0.02, -0.94, 0.7], [0.11, 0.66, -0.81]]}]}, "structure": {"cell": {"a": 4.99, "b": 8.788, "c": 9.176, "alpha": 116.73, "beta": 97.67, "gamma": 93.47}, "sites": [["Zn", "1a", 0, 0, 0], ["H", "2i", 0.0239, 0.2919, 0.7872], ["H", "2i", 0.1002, 0.0764, 0.6997], ["H", "2i", 0.0939, 0.2974, 0.043], ["H", "2i", 0.3904, 0.7977, 0.1329], ["H", "2i", 0.3979, 0.9267, 0.3489], ["H", "2i", 0.4829, 0.0779, 0.1873], ["C", "2i", 0.0056, 0.1718, 0.7955], ["C", "2i", 0.1961, 0.6723, 0.7674], ["C", "2i", 0.2906, 0.8941, 0.2245], ["C", "2i", 0.3505, 0.583, 0.6289], ["C", "2i", 0.3704, 0.6362, 0.5087], ["C", "2i", 0.4835, 0.4443, 0.6169], ["O", "2i", 0.0459, 0.5819, 0.8042], ["O", "2i", 0.1554, 0.197, 0.9521], ["O", "2i", 0.2333, 0.8362, 0.8364], ["O", "2i", 0.2976, 0.0452, 0.2013], ["F", "2i", 0.2401, 0.7651, 0.5091], ["F", "2i", 0.4839, 0.3909, 0.7318]], "relaxed_in": "r²SCAN+rVV10", "starting_structure": "a measured one from the Crystallography Open Database"}, "ground_state": {"method": "r²SCAN+rVV10", "program": "dft", "energy_above_hull_meV_per_atom": 269, "magnetic_order": "none"}, "notes_on_the_results": {"notes": ["The remaining notes are on the crystal's structure and ground state.", "Its volume ends 6% smaller than in the measured structure from which it began. The calculation leaves out thermal and zero-point expansion."]}, "run_times": {"this_property": ["HSE06 single point (37 atoms, 12 k-points): 25 s on 16 vCPUs (Intel Xeon).", "HSE06 DFPT permittivity and Born charges with their ground state (37 atoms, 12 k-points, further k-points of its own for the field's response): 1.9 min on 16 vCPUs (Intel Xeon).", "Together these used 38 vCPU-minutes."]}}